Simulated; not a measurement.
{"formula": "NbPd6Zn", "space_group": "P4/mmm", "property": "relaxed structure and formation energy", "method": {"name": "r²SCAN", "program": "dft", "known_error": "On alloys and other crystals with few anions or none in our tests, it missed measured formation enthalpies by 0.05 eV per atom and volumes by 1.5% on average. Its competing phases and elements may have used one too. Put on one zero, their energies agreed within 0.13 meV per atom in nine of ten, but about one magnetic run in fifty ended in another state."}, "notes": ["A learned potential took the relaxation's first steps, and DFT finished it. No distortion of lower symmetry was looked for, except any that an order of spins or orbitals brings, so the crystal may be unstable against one.", "The hull is built from a list of measured and predicted phases of these elements, in the same method. Most of those were relaxed by a learned potential and then loosely by DFT, which in a few left the potential's cell as it was.", "In our tests the cohesive energies of 22 transition metals missed by 0.4 eV per atom on average, and a compound carries its elements' errors in proportion.", "The states at the Fermi level are averaged over about 0.1 eV.", "A label such as Pd1 counts that element's sites, in the structure's order.", "The formation energy is relative to bcc Nb, fcc Pd (ferromagnetic in r²SCAN, unlike the real metal; the moments lower that metal by about 10 meV per Pd atom) and hcp Zn.", "Our list of phases has no other structure of this formula, so none was compared."], "values": {"formation_energy_eV_per_atom": -0.453, "energy_above_hull_meV_per_atom": 0, "cohesive_energy_eV_per_atom": 4.52, "band_gap_eV": 0.0, "states_at_fermi_level_per_eV_per_atom": 0.37, "unenhanced_sommerfeld_coefficient_mJ_per_K2_per_mol_of_atoms": 0.88, "density_g_per_cm3": 11.09, "volume_Å3_per_atom": 14.91, "magnetic_order": "none", "dimensions_of_bonding": 3, "is_polar": false, "nearest_neighbours_Å": {"Nb–Pd": 2.74, "Pd–Pd": 2.74, "Pd–Zn": 2.77}, "neighbours": {"Nb": "12 Pd (8 at 2.74 and 4 at 2.78 Å) [cuboctahedron]", "Pd1": "8 Pd at 2.74 Å and 4 Nb at 2.78 Å [cuboctahedron]", "Pd2": "8 Pd at 2.77 Å and 4 Zn at 2.78 Å [cuboctahedron]", "Pd3": "2 Nb at 2.74 Å, 8 Pd (2 at 2.74, 2 at 2.77 and 4 at 2.78 Å) and 2 Zn at 2.77 Å [cuboctahedron]", "Zn": "12 Pd (8 at 2.77 and 4 at 2.78 Å) [cuboctahedron]"}, "shortest_distances_of_other_pairs_Å": {"Nb–Zn": 3.87, "Nb–Nb": 3.93, "Zn–Zn": 3.93}, "lowest_mixture_of_other_formulas": [{"formula": "NbPd5", "space_group": "Cmmm", "share_of_atoms": 0.375, "formation_energy_eV_per_atom": -0.357, "structure_is_from": "Alexandria"}, {"formula": "Pd2Zn", "space_group": "Pnma", "share_of_atoms": 0.375, "formation_energy_eV_per_atom": -0.48, "structure_is_from": "the Materials Project"}, {"formula": "NbPd3", "space_group": "Pmmn", "share_of_atoms": 0.25, "formation_energy_eV_per_atom": -0.442, "structure_is_from": "the Materials Project"}], "energy_above_that_mixture_meV_per_atom": -29}, "structure": {"cell": {"a": 3.926, "c": 7.736}, "sites": [["Nb", "1a", 0, 0, 0], ["Pd", "1c", 0.5, 0.5, 0], ["Pd", "1d", 0.5, 0.5, 0.5], ["Pd", "4i", 0, 0.5, 0.2479], ["Zn", "1b", 0, 0, 0.5]], "relaxed_in": "r²SCAN", "before_relaxation": {"source": "a calculated one from the Alexandria database", "space_group": "P4/mmm", "cell": {"a": 3.961, "c": 7.821}, "sites": [["Nb", "1a", 0, 0, 0], ["Pd", "1c", 0.5, 0.5, 0], ["Pd", "1d", 0.5, 0.5, 0.5], ["Pd", "4i", 0, 0.5, 0.248], ["Zn", "1b", 0, 0, 0.5]]}}, "notes_on_the_results": {"notes": ["The relaxed crystal is itself among the listed phases, one from Alexandria.", "No lower state came from starting with parallel or opposed spins."]}, "run_times": {"relaxation_and_ground_state": ["The learned potential PET-MAD, first guess at the structure, which DFT may not use (8 atoms): 9 s on 4 vCPUs (Intel Xeon).", "r²SCAN single point, 12 runs: from 7 s (8 atoms, 300 k-points, light settings) to 52 s (16 atoms, 196 k-points, spin-polarised, light settings) on 4 vCPUs, summing to 3.9 min.", "r²SCAN single point (16 atoms, 192 k-points, spin-polarised, light settings): 12 s on 16 vCPUs (Intel Xeon).", "r²SCAN relaxation (8 atoms, 294 k-points, 5 steps): 15 s on 4 vCPUs (AMD EPYC).", "r²SCAN single point with band energies (8 atoms, 384 k-points, bands at 186 k-points): 17 s on 4 vCPUs (AMD EPYC).", "Together these used 21 vCPU-minutes."]}}